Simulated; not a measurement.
{"series": "on bare Rh(111): MH₄ dissociates at its bond to H", "what_changes": "the central atom M", "about": "These values are gathered from the members' own records, and the series may have further members that aren't given here. A pair of members is compared in the methods that have both. The methods disagree on it if two put it in opposite orders, each by more than any stated margin, and it's otherwise too close to tell if one is within that margin. Signs are counted likewise. A percentage is null where the mean size is within the margin. Agreement between methods doesn't show that they're right.", "quantities": [{"quantity": "the largest rise on the whole way from the reactants to the products, any desorption included, in eV", "methods_and_checks": ["Plane-wave PAW DFT on slabs in the DFT code, with no zero-point terms. A learned potential proposed the structures, r²SCAN+rVV10 converged them, and any other method is a single point on those. This sort of step missed our check against measurements. Against 10 barriers from the gas to the dissociation of H₂, CH₄ and NH₃ on elemental metals, derived from experiments, r²SCAN+rVV10 was off by 0.34 eV on average (55% of their mean size), and too low in 9. Of 24 differences over 0.3 eV between those cases, r²SCAN+rVV10 had the right sign in 24, and was off by 0.26 eV (35%) on average. Most of the references are for a rigid face, where ours relaxes. That of H₂ on Ru is on the way in from the gas, where ours is a later saddle. No precursor was checked. RPBE has no dispersion term, so can put a state that dispersion binds, as it does a large adsorbed molecule, far too high. The methods' agreement is therefore also counted without it."], "members": [{"member": "Ge", "note": "No saddle was found. Its own record lists a doubt.", "r²SCAN+rVV10": 0.0}, {"member": "Si", "note": "No saddle was found. Its own record lists a doubt.", "r²SCAN+rVV10": 0.0}]}]}